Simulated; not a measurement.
{"step": "NH3* → NH2* + H*", "covered_by": "dmpd*, 2 in the cell, or 1.3 a nm²", "abbreviations": {"dmpd": "2,4-dimethylpentadienyl, C7H11"}, "face": "Ru(0001)", "about": "Part of a network of reactions for the thermal atomic layer deposition of Ru on itself. The slab was cut from the crystal at rev-vdW-DF2's lattice (a = 2.711, c = 4.276 Å), and is 6.4 Å thick, with its lowest 50% of atoms held. In rev-vdW-DF2's tests of this slab with Cl, CO and an adatom, a finer k-mesh than the energies' moved an energy of adsorption by up to 0.01 eV (0.5%), a wider cell (where the site was the same) by 0.01 eV (0.6%), and more held layers by 0.07 eV (3.3%), where the percentages are of those energies' mean size.", "method": "Plane-wave PAW DFT in our DFT code. rev-vdW-DF2 made the structures and vibrations, from starts that learned potentials proposed, and r²SCAN+rVV10, optB88-vdW and RPBE are single points on those structures. optB88-vdW is close kin to rev-vdW-DF2, so their agreement shows little. RPBE has no dispersion, so it binds large fragments too weakly, to the slab and to each other. A star marks what is adsorbed. Energies are electronic, with no zero-point energy unless they say so. PET-MAD ran with D3 dispersion. The slab is Ru100, with its lowest 50 atoms held, in a cell of 1.59 nm² by 25 Å, with a dipole correction. Its k-mesh is 2×2 shifted for structures and 3×3 shifted for energies, which are extrapolated from a Gaussian smearing of 0.2 eV. Each energy had a search for lower electronic states. rev-vdW-DF2's also tested for a magnet, and the other methods have spin only where it found one. In a bond or a structure the slab's atoms are marked (s) and the layer's (l), and z is from the slab's highest atom under the layer alone. Atoms count as bonded within 1.22 times the sum of their covalent radii plus 0.1 Å, and hollows of different stacking aren't told apart. Wavenumbers are with the slab held still, so by the reduced mass the stretch of a bond to one of its atoms is too low, by up to about half where that atom is much the lighter. The layer is held still too, so the stretch of a heavy atom's bond to one of its light atoms can be several times too low. The layer's copies are spectators, and whatever the equation names is added to them. Every structure has that same count, which stay whole on the slab but are arranged anew, and its energy is taken against the layer alone, as its own search arranged it, which needn't be the lowest way. What is added can squeeze the spectators into the rest of a small cell, which can cost more than on a wide face at this coverage. Only a metal atom that is added, bare or in a complex, may bond to spectators, and not if one of its ligands is their like. Any other bond to one counts as another species, and so as another step. Whether such a layer would form, or last at a process's temperature, isn't tested here. Each reactant and product is at its lowest found, in a cell of its own with the whole layer.", "the_layer_alone_in_rev-vdW-DF2": {"copies_by_their_bonds": {"C to 1 Ru (×3); C to 3 Ru (×2); H to 1 Ru": 2}}, "search": "The learned potential PET-MAD began 18 scans and 40 guesses with the bonds half made, tried tops in 112 further arrangements of the spectators, and refined the lowest. DFT tried 3 of its lowest paths, and a lower one may exist. Moves between sites, of the spectators too, are taken to be faster than the step.", "known_errors": ["Against 15 barriers of small molecules on Ru, Rh, Ir and NiAl, derived from measurements (three are those of functionals that match molecular beams, one of them RPBE), the mean absolute error was 0.41 eV (46% of the mean size) in rev-vdW-DF2, 0.50 (55%) in r²SCAN+rVV10, 0.35 (39%) in optB88-vdW and 0.16 (18%) in RPBE. On average rev-vdW-DF2 put the 7 from the gas 0.56 eV (77%) too low, the 5 splittings on the surface 0.29 eV (31%) too low and the 3 recombinations 0.28 eV (22%) too high. In rev-vdW-DF2, 29 differences between them of over 0.2 eV (0.87 on average) were 58% off, and 86% had the right sign. So rev-vdW-DF2 missed our pass mark (0.2 eV and 25%, with differences under 50% off and 85% right in sign). RPBE met it. Trends between faces are barely tested. No measured case had a halogen, a precursor or a large ligand, or was on Mo or a silicide.", "That check is of clean faces. Among spectators only two values were checked, water's binding among O on Ru and CO's barrier to burning among O on Rh (with 0.44 of a layer, against the measured 0.5), and the mean absolute error was 0.18 eV (20% of the mean size) in rev-vdW-DF2, 0.33 (37%) in r²SCAN+rVV10, 0.18 (21%) in optB88-vdW and 0.27 (30%) in RPBE. These are too few for a pass.", "A lower arrangement may exist. A fragment that is no step's reactant has seldom had such a start.", "Of 161 random states and tops on covered faces, a search twice as long from another seed found one lower by over 0.1 eV for 29 (18%), by 1.12 eV at most, and only a higher one for 25. It found one for 1 of the 2 that had none.", "In 14 random cases with no spin in the narrower cells, VASP's r²SCAN+rVV10 gave the saddles' heights over their two ends within 0.008 eV of this program's on average (1.0% of their mean size), and 0.04 eV at worst."], "outcome": "The top is a saddle that was converged on DFT's forces, with a negative curvature along its mode. DFT relaxations from its two sides gave the structures before and after it. Those could stop at 0.05 eV/Å, so either may be a shelf and no true minimum.", "top_above_the_reactants_eV": {"covered": {"rev-vdW-DF2": 1.09, "r²SCAN+rVV10": 1.13, "optB88-vdW": 1.16, "RPBE": 1.17, "range": "0.08 eV, 7% of their mean size (0.07 eV without RPBE)"}, "clean": {"rev-vdW-DF2": 1.21, "r²SCAN+rVV10": 1.24, "optB88-vdW": 1.27, "RPBE": 1.36}}, "top_above_the_free_molecule_eV": {"covered": {"rev-vdW-DF2": 0.22, "r²SCAN+rVV10": 0.15, "optB88-vdW": 0.29, "RPBE": 0.88, "range": "0.73 eV, 190% of their mean size (0.14 eV without RPBE)", "signs": "agree"}, "clean": {"rev-vdW-DF2": 0.03, "r²SCAN+rVV10": -0.06, "optB88-vdW": 0.1, "RPBE": 0.72}}, "top_above_the_products_eV": {"covered": {"rev-vdW-DF2": 1.41, "r²SCAN+rVV10": 1.52, "optB88-vdW": 1.39, "RPBE": 1.35, "range": "0.17 eV, 12% of their mean size (0.13 eV without RPBE)"}, "clean": {"rev-vdW-DF2": 1.39, "r²SCAN+rVV10": 1.48, "optB88-vdW": 1.39, "RPBE": 1.38}}, "reaction_energy_eV": {"covered": {"rev-vdW-DF2": -0.32, "r²SCAN+rVV10": -0.39, "optB88-vdW": -0.24, "RPBE": -0.18, "range": "0.21 eV, 74% of their mean size (0.15 eV without RPBE)", "signs": "agree"}, "clean": {"rev-vdW-DF2": -0.18, "r²SCAN+rVV10": -0.24, "optB88-vdW": -0.12, "RPBE": -0.01}}, "rise_of_the_top_from_the_clean_face_eV": {"rev-vdW-DF2": 0.19, "r²SCAN+rVV10": 0.22, "optB88-vdW": 0.18, "RPBE": 0.16, "range": "0.06 eV, 32% of their mean size (0.04 eV without RPBE)", "signs": "agree"}, "rates": {"about": "By transition-state theory, at kT/h over the highest in free energy of the top and the two sides, with no tunnelling, diffusion or count of equivalent paths. Where two fragments meet, a constant is per site, and is to be multiplied by both coverages. The adsorbate's atoms vibrate harmonically on a rigid slab, with imaginary modes and those under 50 cm⁻¹ raised to that, which understates the entropy of what is loosely bound. They leave out the layer's own vibrations and the entropy of its arrangements.", "°C": [200, 300, 400], "forward": {"rev-vdW-DF2_zero_point_change_to_the_top_eV": -0.25, "rev-vdW-DF2_prefactor_over_the_top_at_300_°C_per_s": "3.2e+12", "log10_rate_constant_per_s": {"rev-vdW-DF2": [3.5, 5.1, 6.3], "r²SCAN+rVV10": [3.1, 4.8, 6.0], "optB88-vdW": [2.8, 4.6, 5.8], "RPBE": [2.7, 4.4, 5.7], "range": [0.8, 0.7, 0.6], "range_without_RPBE": [0.7, 0.5, 0.5]}}, "backward": {"rev-vdW-DF2_zero_point_change_to_the_top_eV": -0.09, "rev-vdW-DF2_prefactor_over_the_top_at_300_°C_per_s": "3.6e+13", "log10_rate_constant_per_s": {"rev-vdW-DF2": [-0.5, 2.0, 3.8], "r²SCAN+rVV10": [-1.7, 1.1, 3.0], "optB88-vdW": [-0.4, 2.1, 3.9], "RPBE": [0.0, 2.5, 4.2], "range": [1.7, 1.4, 1.2], "range_without_RPBE": [1.3, 1.0, 0.9]}}, "from_the_gas": {"about": "Of an ideal gas that is trapped at every collision, and then either leaves or takes this step, on 15 sites a nm². It assumes a free way to where the path begins, which may be a ready hole in the layer, so the real chance may be orders of magnitude lower.", "collisions_per_site_and_s_at_10_Pa": [20000.0, 18000.0, 16000.0], "log10_chance_per_collision_if_the_way_in_is_free": {"rev-vdW-DF2": [-3.6, -3.3, -3.1], "r²SCAN+rVV10": [-2.9, -2.8, -2.7], "optB88-vdW": [-4.3, -3.9, -3.6], "RPBE": [-10.6, -9.1, -8.1], "range": [7.7, 6.3, 5.4], "range_without_RPBE": [1.4, 1.1, 0.9]}}}, "in_rev-vdW-DF2": {"apart": {"NH3*": "N to 1 Ru", "H*": "H to 3 Ru", "NH2*": "N to 2 Ru"}, "along_the_path": {"before": {"eV_against_the_top_on_the_structures_mesh": -1.08, "parting_N1–H3_Å": 1.03, "bonded": "N to 1 Ru"}, "top": {"eV_against_the_top_on_the_structures_mesh": 0.0, "parting_N1–H3_Å": 1.55, "bonded": "N to 1 Ru; H to 2 Ru"}, "after": {"eV_against_the_top_on_the_structures_mesh": -1.32, "parting_N1–H3_Å": 2.5, "bonded": "N to 2 Ru; H to 3 Ru"}}, "at_the_top": {"bonds_to_the_slab_Å": {"N1–Ru(s)": [2.07], "H3–Ru(s)": [1.93, 1.94]}, "own_bonds_Å": {"N1–H2": 1.02, "N1–H4": 1.02}, "bader_charge_e": -0.29, "bader_charges_e": {"N1": -1.01, "H2": 0.35, "H3": 0.01, "H4": 0.36}, "work_function_eV": {"the_layer_alone": 3.85, "with_it": 3.67}, "wavenumbers_cm-1": "1144i 119 139 415 422 497 618 770 867 1448 3347 3466", "to_the_nearest_spectators_Å": ["H2–H(l) 2.81", "N1–H(l) 3.11"], "structure_Å": "N1 0.00 0.00 1.89; H2 0.40 0.73 2.49; H3 -1.18 0.72 1.19; H4 -0.42 -0.75 2.45; Ru(s) 0.51 -0.24 -0.10; Ru(s) -2.21 -0.25 -0.12; Ru(s) -0.85 2.12 -0.12; H(l) 2.55 2.50 2.09; H(l) 2.24 -2.15 1.98"}}, "notes": ["Some of the clean face's values are from a cell of another width."], "doubts": ["The barrier to getting through the layer from the gas has no estimate here, and may be what limits this step."], "run_times": ["a search for a fragment's layers with the learned potential PET-MAD (244 atoms): 5,777 s on 16 vCPUs (AMD EPYC).", "anneals by molecular dynamics, and relaxations with a learned potential, and not DFT (136 atoms): 109 s on one shared H100.", "relaxations with a learned potential, and not DFT (136 atoms): 1 s on one shared H100.", "rev-vdW-DF2 relaxation of a slab in our DFT code, 4 runs (136 atoms): 282 to 364 s each on 16 vCPUs (AMD EPYC).", "rev-vdW-DF2 single point on a slab in our DFT code, with a search for lower electronic states, 4 runs (136 to 140 atoms): 92 to 1,024 s each on 16 vCPUs (AMD EPYC).", "a search for a fragment's poses with the learned potential PET-MAD (104 atoms): 155 s on 16 vCPUs (Intel Xeon).", "a search for a step's saddles with the learned potential PET-MAD, 2 runs (104 to 140 atoms): 928 to 2,763 s each on 16 vCPUs (AMD EPYC, Intel Xeon).", "a search for a fragment's poses among spectators with the learned potential PET-MAD (140 atoms): 410 s on 16 vCPUs (Intel Xeon).", "rev-vdW-DF2 search for a saddle and its ends in our DFT code, with the learned potential PET-MAD choosing the steps (140 atoms): 2,263 s on 16 vCPUs (Intel Xeon).", "r²SCAN+rVV10 single point on a slab in our DFT code, with a search for lower electronic states, 2 runs (136 to 140 atoms): 489 to 858 s each on 16 vCPUs (AMD EPYC, Intel Xeon).", "optB88-vdW single point on a slab in our DFT code, with a search for lower electronic states, 2 runs (136 to 140 atoms): 145 to 178 s each on 16 vCPUs (AMD EPYC).", "RPBE single point on a slab in our DFT code, with a search for lower electronic states, 2 runs (136 to 140 atoms): 117 to 336 s each on 16 vCPUs (AMD EPYC, Intel Xeon).", "rev-vdW-DF2 force constants of an adsorbate by finite differences in our DFT code (140 atoms): 1,144 s on 16 vCPUs (AMD EPYC)."]}